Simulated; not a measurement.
{"material": "amorphous Ti₀.₆Al₀.₄O₁.₈ on Si", "family": "amorphous insulators on silicon, germanium and other cubic channels", "design": {"channel": "Si", "host": "Ti", "guest": "Al", "share": 0.4, "nitrogen": 0}, "what": "one periodic stack of amorphous Ti₀.₆Al₀.₄O₁.₈ and Si(001), with two interfaces", "formula": "Al18Ti27O97Si88", "method": "A stack is periodic, with two abrupt interfaces on Si(001), and has no native oxide, interlayer, hydrogen or fixed charge. The insulator has just enough extra anions to take the electrons of the faces' cut bonds. The insulator was melted and quenched between the faces by the learned potential PET-MAD, with every mass set to 25 u, under restraints that keep the channel whole, its back bonds free of anions, the anions apart and the film unpolarised. Then r²SCAN relaxed it for up to about eight steps at one k-point, with the channel's inner planes held, and lined up the two sides by the potentials at their atoms. The insulator's edges are medians over 6 cells of the glass alone, which PET-MAD quenched and r²SCAN relaxed. They are from PBE0 with 1/ε∞ of exact exchange, in one snapshot of PET-MAD's zero-point and 300 K vibrations. The channel's edges are HSE06's at r²SCAN's lattice, with the valence edge raised as spin–orbit coupling raises r²SCAN's. The code is our DFT code, but for the channel's lattice and spin–orbit shift and the glass's ε∞, which are VASP's.", "check_against_measurements": {"summary": "This method failed its check, against internal photoemission from one group on 12 channels and photoemission from seven groups on silicon. Between channels, a change in the insulator's conduction edge over the channel's valence edge was 0.68 eV off (root mean square), where 0.5 was allowed and predicting no change gives 0.70. A change of insulator was 0.69 eV off for electrons, against 0.64, and 0.87 for holes, against 0.92. Without silica, both were about twice as far off as predicting no change. Against internal photoemission, the conduction edges of insulators other than silica lay 0.5 eV too low on silicon, on average, and 0.5 eV too high on germanium. Barriers for holes were 0.7 eV too high on average, and Al₂O₃'s and HfO₂'s on silicon 0.9 to 2.3 eV too high. Nine of the alloy channels weren't compared, SiGe among them. The channel's gap, which the barrier for electrons subtracts, is unchecked, as are the density, the permittivity and the bonds.", "properties": {}}, "caveats": ["The potential feels no long-range field, and it sets where the ions near the interface end up, and so the interface's dipole. Melting eight pairs again in r²SCAN moved their mean barriers by up to 0.7 eV, and the standard errors leave that out.", "A stack has a gap if r²SCAN gives it over 0.3 eV at its one k-point. The others are averaged in, and the mean is unsound if they are the majority.", "By our own rule, a cell is partly crystallised if its cations' strongest Bragg peak is over half a perfect crystal's. Glassy ones have 0.15 to 0.4 of it, and some lie between.", "The hybrid's gaps of these glasses can miss those of real films by about 2 eV either way. Silica's is 9.9 eV against a measured 8.9 (Afanas'ev and Stesmans, 2000)."], "against_photoemission": "This very pair wasn't compared. In the check's TiO₂ on Si, the barrier for holes is 1.13 eV above one group's measured value. This design may miss by another amount.", "this_stack": {"electron_barrier_ev": null, "hole_barrier_ev": null, "r2scan_gap_at_one_k_point_ev": 0.114}, "mean_of_all_stacks": {"electron_barrier_ev": null, "hole_barrier_ev": null, "percent_with_a_gap": 20.0}, "partly_crystallised": false, "strongest_bragg_peak_of_the_cations": 0.21, "mean_atom_of_the_channel_faces": {"bonds_to_insulator_anions": 2.0, "bonds_to_insulator_cations": 0.0, "bonds_along_the_face": 0.0, "share_with_under_four_bonds": 0.0}, "largest_force_left_ev_angstrom": 0.11, "quench_ps": 13.8, "structure_from_learned_potential": {"lattice_angstrom": [[10.88, 0.0, 0.0], [0.0, 10.88, 0.0], [0.0, 0.0, 31.019]], "sites_fractional": [["Si", 0.9798, 0.9863, 0.4387], ["Si", 0.2755, 0.2782, 0.4442], ["Si", 0.0044, 0.5298, 0.4367], ["Si", 0.2235, 0.7234, 0.4387], ["Si", 0.5228, 0.0273, 0.4392], ["Si", 0.7343, 0.2304, 0.439], ["Si", 0.4718, 0.4931, 0.4387], ["Si", 0.7832, 0.7724, 0.4388], ["Si", 0.1193, 0.3743, 0.3998], ["Si", 0.3757, 0.1323, 0.3972], ["Si", 0.1252, 0.8776, 0.3966], ["Si", 0.3654, 0.6233, 0.3925], ["Si", 0.6249, 0.3816, 0.3985], ["Si", 0.8712, 0.1227, 0.3936], ["Si", 0.6261, 0.875, 0.398], ["Si", 0.8777, 0.6363, 0.3899], ["Si", 0.0006, 0.2494, 0.3525], ["Si", 0.2517, 0.0032, 0.353], ["Si", 0.0065, 0.7572, 0.3489], ["Si", 0.2428, 0.4943, 0.351], ["Si", 0.5023, 0.2551, 0.3521], ["Si", 0.7471, 0.9969, 0.3507], ["Si", 0.4999, 0.7504, 0.3526], ["Si", 0.7488, 0.5016, 0.3517], ["Si", 0.125, 0.125, 0.3069], ["Si", 0.375, 0.375, 0.3069], ["Si", 0.125, 0.625, 0.3069], ["Si", 0.375, 0.875, 0.3069], ["Si", 0.625, 0.125, 0.3069], ["Si", 0.875, 0.375, 0.3069], ["Si", 0.625, 0.625, 0.3069], ["Si", 0.875, 0.875, 0.3069], ["Si", 0.0, 0.0, 0.2631], ["Si", 0.25, 0.25, 0.2631], ["Si", 0.0, 0.5, 0.2631], ["Si", 0.25, 0.75, 0.2631], ["Si", 0.5, 0.0, 0.2631], ["Si", 0.75, 0.25, 0.2631], ["Si", 0.5, 0.5, 0.2631], ["Si", 0.75, 0.75, 0.2631], ["Si", 0.125, 0.375, 0.2192], ["Si", 0.375, 0.125, 0.2192], ["Si", 0.125, 0.875, 0.2192], ["Si", 0.375, 0.625, 0.2192], ["Si", 0.625, 0.375, 0.2192], ["Si", 0.875, 0.125, 0.2192], ["Si", 0.625, 0.875, 0.2192], ["Si", 0.875, 0.625, 0.2192], ["Si", 0.0, 0.25, 0.1754], ["Si", 0.25, 0.0, 0.1754], ["Si", 0.0, 0.75, 0.1754], ["Si", 0.25, 0.5, 0.1754], ["Si", 0.5, 0.25, 0.1754], ["Si", 0.75, 0.0, 0.1754], ["Si", 0.5, 0.75, 0.1754], ["Si", 0.75, 0.5, 0.1754], ["Si", 0.125, 0.125, 0.1315], ["Si", 0.375, 0.375, 0.1315], ["Si", 0.125, 0.625, 0.1315], ["Si", 0.375, 0.875, 0.1315], ["Si", 0.625, 0.125, 0.1315], ["Si", 0.875, 0.375, 0.1315], ["Si", 0.625, 0.625, 0.1315], ["Si", 0.875, 0.875, 0.1315], ["Si", 0.0027, 0.9962, 0.0878], ["Si", 0.2521, 0.2492, 0.088], ["Si", 0.0018, 0.4991, 0.0862], ["Si", 0.2502, 0.7483, 0.0858], ["Si", 0.4998, 0.9996, 0.087], ["Si", 0.7503, 0.25, 0.0874], ["Si", 0.4975, 0.5007, 0.0881], ["Si", 0.7513, 0.7491, 0.0876], ["Si", 0.13, 0.373, 0.0432], ["Si", 0.3776, 0.1267, 0.0434], ["Si", 0.1239, 0.8705, 0.0412], ["Si", 0.3748, 0.6217, 0.0417], ["Si", 0.62, 0.3728, 0.0452], ["Si", 0.8773, 0.1232, 0.0453], ["Si", 0.6234, 0.8723, 0.0439], ["Si", 0.8769, 0.6253, 0.0425], ["Si", 0.024, 0.2247, 0.0022], ["Si", 0.2309, 0.0218, 0.0015], ["Si", 0.9758, 0.7688, 0.9956], ["Si", 0.2761, 0.4711, 0.9979], ["Si", 0.4868, 0.2648, 0.9974], ["Si", 0.7704, 0.9788, 0.0031], ["Si", 0.5206, 0.7279, 0.9989], ["Si", 0.723, 0.5205, 0.0043], ["O", 0.3343, 0.341, 0.7977], ["Al", 0.8451, 0.5757, 0.5212], ["O", 0.9702, 0.6979, 0.6412], ["O", 0.4461, 0.3982, 0.563], ["Ti", 0.2139, 0.2961, 0.8404], ["O", 0.9903, 0.7717, 0.7674], ["Ti", 0.4714, 0.4121, 0.761], ["Ti", 0.0916, 0.0537, 0.8431], ["Ti", 0.6167, 0.4308, 0.5821], ["O", 0.7825, 0.8351, 0.5983], ["O", 0.4413, 0.2013, 0.717], ["O", 0.8714, 0.3453, 0.7308], ["O", 0.2196, 0.3553, 0.5711], ["O", 0.118, 0.6213, 0.4505], ["Al", 0.9422, 0.4875, 0.7435], ["O", 0.3595, 0.9002, 0.8581], ["Al", 0.6273, 0.8446, 0.5883], ["O", 0.2913, 0.9711, 0.9576], ["O", 0.7178, 0.032, 0.9587], ["Al", 0.3411, 0.2783, 0.5437], ["O", 0.2606, 0.1282, 0.8517], ["O", 0.2406, 0.2346, 0.4955], ["O", 0.3394, 0.3537, 0.8826], ["O", 0.5433, 0.7908, 0.6349], ["Ti", 0.0443, 0.3911, 0.5829], ["O", 0.5946, 0.428, 0.8733], ["Ti", 0.3674, 0.8701, 0.9195], ["Ti", 0.4534, 0.4426, 0.8482], ["Ti", 0.962, 0.3658, 0.8322], ["O", 0.1007, 0.3316, 0.7921], ["O", 0.8042, 0.3035, 0.814], ["Ti", 0.404, 0.8848, 0.6685], ["Al", 0.3147, 0.9364, 0.7711], ["O", 0.1671, 0.9812, 0.7902], ["Ti", 0.846, 0.3464, 0.9262], ["Al", 0.6055, 0.6598, 0.5105], ["O", 0.9123, 0.7666, 0.8539], ["O", 0.9664, 0.2761, 0.9576], ["O", 0.9034, 0.4494, 0.5564], ["O", 0.9009, 0.4329, 0.8809], ["O", 0.9463, 0.5252, 0.7987], ["O", 0.9196, 0.6975, 0.545], ["O", 0.5619, 0.7819, 0.5418], ["Al", 0.5233, 0.0757, 0.7414], ["O", 0.3418, 0.9043, 0.5606], ["O", 0.0774, 0.444, 0.7148], ["Ti", 0.629, 0.0995, 0.9151], ["O", 0.3824, 0.369, 0.9859], ["O", 0.9197, 0.5018, 0.4776], ["O", 0.0716, 0.9488, 0.8862], ["Ti", 0.9366, 0.791, 0.5908], ["O", 0.489, 0.0057, 0.9081], ["Al", 0.8449, 0.3072, 0.5335], ["Al", 0.2048, 0.3789, 0.7498], ["O", 0.2307, 0.7671, 0.9138], ["O", 0.4276, 0.1491, 0.5576], ["Ti", 0.0687, 0.5565, 0.6545], ["O", 0.3208, 0.9794, 0.716], ["O", 0.996, 0.2471, 0.5437], ["Al", 0.0085, 0.2927, 0.6933], ["O", 0.0088, 0.3849, 0.6416], ["O", 0.04, 0.2103, 0.8546], ["O", 0.801, 0.2715, 0.4823], ["Al", 0.0181, 0.0299, 0.6648], ["O", 0.7115, 0.3074, 0.5663], ["O", 0.1707, 0.2373, 0.7157], ["O", 0.3996, 0.7021, 0.6928], ["O", 0.2218, 0.5164, 0.9522], ["O", 0.3321, 0.2736, 0.6478], ["O", 0.8916, 0.6069, 0.7126], ["Ti", 0.0782, 0.7805, 0.8951], ["O", 0.0427, 0.0588, 0.4782], ["O", 0.3497, 0.5787, 0.8662], ["O", 0.1265, 0.123, 0.9879], ["O", 0.8729, 0.8762, 0.9908], ["O", 0.5726, 0.259, 0.6319], ["O", 0.3357, 0.6239, 0.5714], ["Al", 0.4629, 0.9913, 0.5386], ["O", 0.3795, 0.3823, 0.4574], ["O", 0.6718, 0.145, 0.7486], ["O", 0.6273, 0.1302, 0.4513], ["O", 0.4659, 0.9817, 0.4839], ["Al", 0.0303, 0.9288, 0.7653], ["O", 0.5569, 0.9293, 0.718], ["O", 0.1269, 0.6812, 0.699], ["Ti", 0.3134, 0.4873, 0.6002], ["O", 0.4574, 0.5479, 0.7951], ["O", 0.6258, 0.625, 0.9882], ["O", 0.2759, 0.7635, 0.4855], ["Al", 0.2475, 0.4871, 0.899], ["O", 0.1081, 0.543, 0.5945], ["Ti", 0.473, 0.3302, 0.6713], ["Ti", 0.5621, 0.633, 0.6587], ["Al", 0.5153, 0.1246, 0.6067], ["Al", 0.6655, 0.2914, 0.8497], ["O", 0.5493, 0.2085, 0.955], ["Ti", 0.8128, 0.9012, 0.834], ["Ti", 0.9535, 0.7568, 0.702], ["O", 0.6686, 0.5484, 0.6243], ["O", 0.0076, 0.7302, 0.9462], ["Ti", 0.18, 0.9569, 0.598], ["O", 0.9413, 0.1595, 0.6771], ["O", 0.5982, 0.3881, 0.7196], ["O", 0.745, 0.2381, 0.8983], ["O", 0.6319, 0.6645, 0.7106], ["O", 0.7727, 0.4523, 0.9615], ["O", 0.4394, 0.0319, 0.7899], ["O", 0.8806, 0.8802, 0.4547], ["Ti", 0.2745, 0.6093, 0.7091], ["O", 0.4577, 0.4877, 0.6415], ["O", 0.2396, 0.5324, 0.6555], ["Ti", 0.2857, 0.1439, 0.6846], ["O", 0.0086, 0.9448, 0.6159], ["O", 0.5848, 0.9998, 0.5784], ["O", 0.2196, 0.5548, 0.7696], ["O", 0.3457, 0.4342, 0.7196], ["O", 0.1725, 0.0716, 0.6493], ["O", 0.5044, 0.5824, 0.4779], ["O", 0.0315, 0.9305, 0.7095], ["O", 0.5816, 0.3349, 0.7988], ["Ti", 0.2722, 0.7627, 0.544], ["Ti", 0.2866, 0.6491, 0.8111], ["O", 0.6837, 0.5394, 0.5387], ["O", 0.4313, 0.0427, 0.6461], ["Ti", 0.7173, 0.2962, 0.7553], ["O", 0.4699, 0.777, 0.953], ["O", 0.1321, 0.689, 0.8408], ["O", 0.5568, 0.1671, 0.8578], ["O", 0.717, 0.8419, 0.7893], ["O", 0.1302, 0.4296, 0.8655], ["O", 0.1785, 0.0806, 0.5605], ["Al", 0.1033, 0.1493, 0.5182], ["Ti", 0.6749, 0.8165, 0.7325], ["O", 0.7437, 0.6919, 0.4813], ["Ti", 0.4217, 0.0551, 0.8516], ["O", 0.1264, 0.811, 0.5658], ["O", 0.7325, 0.9838, 0.8717], ["O", 0.8105, 0.845, 0.7013], ["Al", 0.9877, 0.6781, 0.8135], ["O", 0.945, 0.9994, 0.8083], ["O", 0.3236, 0.7774, 0.7788], ["O", 0.2743, 0.8536, 0.6385]]}, "structure_after_r2scan": {"lattice_angstrom": [[10.88, 0.0, 0.0], [0.0, 10.88, 0.0], [0.0, 0.0, 31.019]], "sites_fractional": [["Si", 0.9808, 0.9865, 0.4375], ["Si", 0.2785, 0.2784, 0.4425], ["Si", 0.0077, 0.5295, 0.4359], ["Si", 0.2239, 0.7228, 0.4374], ["Si", 0.5241, 0.0279, 0.4381], ["Si", 0.7343, 0.2299, 0.4377], ["Si", 0.4739, 0.4913, 0.4376], ["Si", 0.7858, 0.7733, 0.4378], ["Si", 0.1205, 0.3735, 0.3997], ["Si", 0.3768, 0.1318, 0.3965], ["Si", 0.1266, 0.878, 0.3964], ["Si", 0.3664, 0.6226, 0.3924], ["Si", 0.6264, 0.3815, 0.398], ["Si", 0.8716, 0.1228, 0.3932], ["Si", 0.6261, 0.8737, 0.3982], ["Si", 0.879, 0.6352, 0.3898], ["Si", 0.0008, 0.2492, 0.352], ["Si", 0.2521, 0.003, 0.3523], ["Si", 0.0069, 0.7573, 0.3488], ["Si", 0.2432, 0.4944, 0.3507], ["Si", 0.5031, 0.2556, 0.3516], ["Si", 0.7472, 0.9963, 0.3506], ["Si", 0.5002, 0.75, 0.3522], ["Si", 0.7496, 0.5018, 0.3512], ["Si", 0.125, 0.125, 0.3069], ["Si", 0.375, 0.375, 0.3069], ["Si", 0.125, 0.625, 0.3069], ["Si", 0.375, 0.875, 0.3069], ["Si", 0.625, 0.125, 0.3069], ["Si", 0.875, 0.375, 0.3069], ["Si", 0.625, 0.625, 0.3069], ["Si", 0.875, 0.875, 0.3069], ["Si", 0.0, 0.0, 0.2631], ["Si", 0.25, 0.25, 0.2631], ["Si", 0.0, 0.5, 0.2631], ["Si", 0.25, 0.75, 0.2631], ["Si", 0.5, 0.0, 0.2631], ["Si", 0.75, 0.25, 0.2631], ["Si", 0.5, 0.5, 0.2631], ["Si", 0.75, 0.75, 0.2631], ["Si", 0.125, 0.375, 0.2192], ["Si", 0.375, 0.125, 0.2192], ["Si", 0.125, 0.875, 0.2192], ["Si", 0.375, 0.625, 0.2192], ["Si", 0.625, 0.375, 0.2192], ["Si", 0.875, 0.125, 0.2192], ["Si", 0.625, 0.875, 0.2192], ["Si", 0.875, 0.625, 0.2192], ["Si", 0.0, 0.25, 0.1754], ["Si", 0.25, 0.0, 0.1754], ["Si", 0.0, 0.75, 0.1754], ["Si", 0.25, 0.5, 0.1754], ["Si", 0.5, 0.25, 0.1754], ["Si", 0.75, 0.0, 0.1754], ["Si", 0.5, 0.75, 0.1754], ["Si", 0.75, 0.5, 0.1754], ["Si", 0.125, 0.125, 0.1315], ["Si", 0.375, 0.375, 0.1315], ["Si", 0.125, 0.625, 0.1315], ["Si", 0.375, 0.875, 0.1315], ["Si", 0.625, 0.125, 0.1315], ["Si", 0.875, 0.375, 0.1315], ["Si", 0.625, 0.625, 0.1315], ["Si", 0.875, 0.875, 0.1315], ["Si", 0.0019, 0.9964, 0.0879], ["Si", 0.2522, 0.2494, 0.0878], ["Si", 0.0021, 0.4991, 0.0861], ["Si", 0.2506, 0.7476, 0.0858], ["Si", 0.5006, 0.9988, 0.0872], ["Si", 0.7509, 0.2495, 0.0877], ["Si", 0.4971, 0.5007, 0.0879], ["Si", 0.7518, 0.7486, 0.0877], ["Si", 0.1294, 0.3736, 0.0423], ["Si", 0.3779, 0.1249, 0.0433], ["Si", 0.1237, 0.8703, 0.0417], ["Si", 0.3731, 0.6207, 0.0408], ["Si", 0.6217, 0.3729, 0.0453], ["Si", 0.8759, 0.1224, 0.0449], ["Si", 0.6236, 0.8713, 0.0438], ["Si", 0.8773, 0.6252, 0.0422], ["Si", 0.0247, 0.2224, 0.003], ["Si", 0.2298, 0.0207, 0.0023], ["Si", 0.9759, 0.7705, 0.9966], ["Si", 0.2766, 0.469, 0.9967], ["Si", 0.4866, 0.2657, 0.9993], ["Si", 0.7708, 0.9766, 0.0032], ["Si", 0.5215, 0.7262, 0.9996], ["Si", 0.7228, 0.5213, 0.0046], ["O", 0.3239, 0.3212, 0.7884], ["Al", 0.8496, 0.5792, 0.5194], ["O", 0.9716, 0.694, 0.6408], ["O", 0.4527, 0.4002, 0.5617], ["Ti", 0.2171, 0.2925, 0.8362], ["O", 0.9929, 0.7694, 0.7672], ["Ti", 0.4656, 0.4002, 0.7616], ["Ti", 0.0943, 0.0504, 0.8427], ["Ti", 0.6226, 0.4322, 0.5799], ["O", 0.7838, 0.8359, 0.5977], ["O", 0.4441, 0.1977, 0.7158], ["O", 0.8711, 0.3439, 0.7299], ["O", 0.2261, 0.3579, 0.5694], ["O", 0.1193, 0.6218, 0.4511], ["Al", 0.9446, 0.4846, 0.7432], ["O", 0.3674, 0.8973, 0.8568], ["Al", 0.6282, 0.8454, 0.5871], ["O", 0.2885, 0.9671, 0.958], ["O", 0.7147, 0.0299, 0.9586], ["Al", 0.347, 0.2839, 0.5404], ["O", 0.264, 0.1265, 0.8505], ["O", 0.2434, 0.2334, 0.4941], ["O", 0.3545, 0.3556, 0.875], ["O", 0.5464, 0.7918, 0.6342], ["Ti", 0.0488, 0.3926, 0.5806], ["O", 0.6142, 0.4322, 0.8745], ["Ti", 0.3697, 0.871, 0.9204], ["Ti", 0.4741, 0.4572, 0.8498], ["Ti", 0.9656, 0.3646, 0.8323], ["O", 0.0975, 0.3292, 0.7895], ["O", 0.8043, 0.3041, 0.814], ["Ti", 0.4054, 0.8826, 0.668], ["Al", 0.318, 0.9338, 0.7708], ["O", 0.1704, 0.978, 0.7898], ["Ti", 0.8485, 0.3469, 0.927], ["Al", 0.609, 0.6593, 0.509], ["O", 0.9148, 0.7615, 0.854], ["O", 0.9663, 0.274, 0.9578], ["O", 0.907, 0.4521, 0.556], ["O", 0.9115, 0.4297, 0.8816], ["O", 0.9486, 0.5233, 0.7983], ["O", 0.9255, 0.6981, 0.5448], ["O", 0.5637, 0.7776, 0.5417], ["Al", 0.5277, 0.0754, 0.7415], ["O", 0.3437, 0.9074, 0.5599], ["O", 0.0778, 0.4424, 0.7131], ["Ti", 0.6259, 0.1057, 0.9177], ["O", 0.3836, 0.3677, 0.9848], ["O", 0.9243, 0.5, 0.4774], ["O", 0.0743, 0.947, 0.8859], ["Ti", 0.938, 0.7904, 0.5909], ["O", 0.4845, 0.0095, 0.9089], ["Al", 0.8494, 0.3113, 0.5312], ["Al", 0.205, 0.3738, 0.7474], ["O", 0.2338, 0.7662, 0.9119], ["O", 0.4285, 0.1528, 0.5567], ["Ti", 0.0743, 0.555, 0.653], ["O", 0.3221, 0.9759, 0.7153], ["O", 0.0006, 0.2513, 0.5414], ["Al", 0.0114, 0.2912, 0.6908], ["O", 0.0144, 0.3837, 0.6396], ["O", 0.0445, 0.2092, 0.8528], ["O", 0.8008, 0.2726, 0.4812], ["Al", 0.0211, 0.0272, 0.6644], ["O", 0.7171, 0.3084, 0.5652], ["O", 0.1716, 0.2355, 0.7127], ["O", 0.4019, 0.7045, 0.6922], ["O", 0.2268, 0.5093, 0.9493], ["O", 0.3365, 0.2728, 0.647], ["O", 0.8909, 0.6058, 0.7136], ["Ti", 0.08, 0.7778, 0.8959], ["O", 0.0431, 0.0586, 0.4774], ["O", 0.3582, 0.5845, 0.8663], ["O", 0.1273, 0.1223, 0.9872], ["O", 0.8737, 0.877, 0.9883], ["O", 0.5759, 0.2573, 0.6315], ["O", 0.3392, 0.6247, 0.5708], ["Al", 0.4629, 0.9965, 0.5372], ["O", 0.3827, 0.3809, 0.4581], ["O", 0.6745, 0.146, 0.7502], ["O", 0.6277, 0.1305, 0.4514], ["O", 0.4658, 0.9825, 0.483], ["Al", 0.0332, 0.9264, 0.7651], ["O", 0.5614, 0.9318, 0.7164], ["O", 0.1288, 0.6792, 0.6983], ["Ti", 0.3178, 0.4885, 0.5994], ["O", 0.4543, 0.5406, 0.7942], ["O", 0.6251, 0.6234, 0.9868], ["O", 0.2796, 0.7645, 0.4843], ["Al", 0.2579, 0.4832, 0.8964], ["O", 0.1125, 0.5443, 0.5932], ["Ti", 0.4771, 0.3309, 0.6702], ["Ti", 0.566, 0.6337, 0.6577], ["Al", 0.515, 0.1252, 0.6059], ["Al", 0.6706, 0.2871, 0.8505], ["O", 0.5491, 0.2123, 0.9555], ["Ti", 0.8156, 0.8951, 0.8332], ["Ti", 0.9546, 0.7534, 0.702], ["O", 0.6713, 0.5495, 0.6234], ["O", 0.013, 0.7292, 0.9473], ["Ti", 0.1836, 0.9564, 0.5967], ["O", 0.944, 0.1578, 0.6751], ["O", 0.5971, 0.3829, 0.7211], ["O", 0.7493, 0.2348, 0.8991], ["O", 0.6333, 0.6633, 0.7098], ["O", 0.7744, 0.4535, 0.9613], ["O", 0.4424, 0.0296, 0.7888], ["O", 0.8818, 0.8809, 0.4542], ["Ti", 0.278, 0.6105, 0.7097], ["O", 0.4613, 0.4876, 0.6409], ["O", 0.2437, 0.5349, 0.6547], ["Ti", 0.2906, 0.1408, 0.6833], ["O", 0.0124, 0.9407, 0.6159], ["O", 0.584, 0.0003, 0.5773], ["O", 0.2208, 0.5529, 0.7692], ["O", 0.348, 0.4366, 0.7178], ["O", 0.1756, 0.0687, 0.6484], ["O", 0.5095, 0.5801, 0.4769], ["O", 0.0331, 0.9285, 0.7092], ["O", 0.5775, 0.3356, 0.8016], ["Ti", 0.2773, 0.7643, 0.5423], ["Ti", 0.2873, 0.6476, 0.811], ["O", 0.6892, 0.5394, 0.5375], ["O", 0.4302, 0.0427, 0.6449], ["Ti", 0.72, 0.2974, 0.7562], ["O", 0.4705, 0.7778, 0.9534], ["O", 0.135, 0.686, 0.8401], ["O", 0.5641, 0.1624, 0.8579], ["O", 0.7203, 0.8371, 0.7871], ["O", 0.1413, 0.4282, 0.8619], ["O", 0.1749, 0.0794, 0.5596], ["Al", 0.1063, 0.1502, 0.5162], ["Ti", 0.6774, 0.8163, 0.7309], ["O", 0.7489, 0.6929, 0.4812], ["Ti", 0.4256, 0.0519, 0.8518], ["O", 0.1318, 0.81, 0.5649], ["O", 0.7344, 0.9746, 0.8701], ["O", 0.8126, 0.8433, 0.6992], ["Al", 0.9903, 0.6754, 0.8135], ["O", 0.9483, 0.9959, 0.8081], ["O", 0.3245, 0.7733, 0.7769], ["O", 0.2772, 0.8511, 0.6374]]}, "definitions": "The barrier for holes is the channel's valence edge less the insulator's, and that for electrons is the insulator's conduction edge less the channel's. By our own rule, the glass's valence edge passes over one filled level for every 20 anions, which in oxides usually puts it 0.2 to 0.7 eV under the highest, and with nitrogen can put it further. Its conduction edge passes over up to as many empty levels that are spread over fewer than ten atoms.", "notes_on_the_results": {"why_null": "Most of this design's stacks have no gap, so charge can cross their interfaces and pin the line-up. The mean barriers are left null, as are those of each stack with no gap."}, "run_times": ["r²SCAN and HSE06 on the channel's crystal in our DFT code (8 atoms): 26 s on 16 vCPUs (Intel Xeon).", "melt, quench and vibrations of the glass with PET-MAD, 6 runs (112 atoms): 2,667 to 2,996 s each on 4 vCPUs (AMD EPYC).", "r²SCAN relaxation of the glass in our DFT code, 6 runs (112 atoms): 187 to 575 s each on 16 vCPUs (AMD EPYC, Intel Xeon).", "levels of the glass in our DFT code, once with HSE06 and twice with dielectric-dependent PBE0, 6 runs (112 atoms): 313 to 1,207 s each on 16 vCPUs (AMD EPYC, Intel Xeon).", "melt and quench of the insulator on the channel with PET-MAD, 10 runs (230 atoms): 510 to 1,235 s each on 16 vCPUs (AMD EPYC, Intel Xeon).", "r²SCAN relaxation of the stack in our DFT code, 10 runs (230 atoms): 140 to 668 s each on 16 vCPUs (AMD EPYC, Intel Xeon)."]}